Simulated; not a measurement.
{"formula": "Pd2Ag6Au3", "space_group": "P-1", "property": "Bader charges", "method": {"name": "r²SCAN, with Bader's analysis of the density", "program": "our DFT code", "known_error": "In our tests on over 100 crystals, our DFT code's and VASP's mean charges of an element differed by 0.01 e in the median, and by about 0.3 e at most, in perchlorates, where our DFT code's match a calculation with all the electrons."}, "notes": ["A Bader charge is not an oxidation state: in a salt it's usually smaller, and in an alloy it also counts how the atoms share the space.", "Our own script averages the atoms' charges, and gives any maximum of the density on a bond between two like atoms of a non-metal or metalloid to those atoms.", "Electrons between the atoms, as in an electride, count as an atom's unless the density has a maximum there.", "The values leave out spin–orbit coupling."], "structure": {"cell": {"a": 4.967, "b": 6.449, "c": 6.425, "alpha": 107.24, "beta": 97.29, "gamma": 104.97}, "sites": [["Pd", "2i", 0.4572, 0.8198, 0.0902], ["Ag", "2i", 0.0888, 0.3602, 0.8185], ["Ag", "2i", 0.1838, 0.7289, 0.6409], ["Ag", "2i", 0.2757, 0.0908, 0.4542], ["Au", "1a", 0, 0, 0], ["Au", "2i", 0.3661, 0.46, 0.2705]], "relaxed_in": "r²SCAN", "starting_structure": "a calculated one from the Alexandria database"}, "values": {"mean_charges_e": {"Pd": -0.1, "Ag": 0.15, "Au": -0.24}, "mean_basin_volumes_Å3": {"Pd": 16.5, "Ag": 16.0, "Au": 18.7}}, "ground_state": {"method": "r²SCAN", "program": "our DFT code", "energy_above_hull_meV_per_atom": 9, "magnetic_order": "none"}, "run_times": {"this_property": ["Our DFT code, r²SCAN single point with Bader charges (11 atoms, 490 k-points): 16 s on 16 vCPUs (AMD EPYC)."]}}